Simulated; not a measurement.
{"formula": "Na2TlGaSe4", "space_group": "I-42m", "property": "electric field gradients and quadrupole couplings", "method": {"name": "r²SCAN+rVV10", "program": "dft", "known_error": "In our tests on 74 crystals, 83 quadrupole couplings of various elements lay typically 10% from the measured ones, and within 25% four times in five, though small ones can be far off."}, "notes": ["The gradients are for atoms at rest. Vzz is the tensor's principal value of largest size. A coupling is the size of eQVzz/h, for the isotope's tabulated quadrupole moment Q (Stone, IAEA, INDC(NDS)-0833, 2021).", "Spin–orbit coupling is left out, which can move the gradients at and beside Tl. In our tests it moved some heavy elements' by next to nothing, and Bi's in Bi₂Se₃ by over half.", "We haven't compared a gradient at Tl with measurement, so the known error doesn't cover it.", "The remaining notes are on the crystal's structure and ground state.", "The gap in r²SCAN+rVV10 is typically 20 to 30% too narrow, by our tests."], "values": {"sites": {"Na": {"Vzz_1e21_V_per_m2": -0.43, "asymmetry": 0.33, "isotope": "23Na", "quadrupole_coupling_size_MHz": 1.09, "highest_NQR_line_MHz": 0.552}, "Tl": {"Vzz_1e21_V_per_m2": -12.4, "asymmetry": 0.0}, "Ga": {"Vzz_1e21_V_per_m2": -0.74, "asymmetry": 0.0, "Vzz_axis": "along c", "isotope": "69Ga", "quadrupole_coupling_size_MHz": 3.04, "highest_NQR_line_MHz": 1.52}, "Se": {"Vzz_1e21_V_per_m2": -25.0, "asymmetry": 0.53}}}, "structure": {"cell": {"a": 7.591, "c": 6.701}, "sites": [["Na", "4c", 0, 0.5, 0], ["Tl", "2a", 0, 0, 0], ["Ga", "2b", 0, 0, 0.5], ["Se", "8i", 0.1795, 0.1795, 0.2786]], "relaxed_in": "r²SCAN+rVV10", "starting_structure": "a calculated one from the Alexandria database"}, "ground_state": {"method": "r²SCAN+rVV10", "program": "dft", "energy_above_hull_meV_per_atom": 19, "magnetic_order": "none"}, "notes_on_the_results": {"notes": ["By Löwdin's projections, Ga's p orbital along the axis of Vzz holds 0.56 electrons, and the two across it 0.60 each on average. These counts move charge from anions to cations, so they compare only between sites with like neighbours, and to about 0.03 electron. In our tests an imbalance of under 0.2 electron followed the gradient poorly."]}, "run_times": {"this_property": ["r²SCAN+rVV10 single point with electric field gradients (8 atoms, 192 k-points): 26 s on 4 vCPUs (Intel Xeon).", "r²SCAN+rVV10 single point (8 atoms, 192 k-points): 35 s on 4 vCPUs (Intel Xeon).", "Together these used 4.1 vCPU-minutes."]}}